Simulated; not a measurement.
{"formula": "MgHgSe2", "space_group": "R3m", "property": "pair of antisites", "of": {"defect": "Hg and Mg on each other's sites", "charge": 0}, "method": {"name": "r²SCAN+rVV10 supercell, relaxed in a fixed cell", "program": "dft", "known_error": "It wasn't checked against measurement; in our tests larger cells changed it by up to 0.52 eV, and may change it by more where the two atoms aren't neighbours or leave their sites."}, "notes": ["Two nearby atoms of unlike elements, from among Hg and Mg, were exchanged in a supercell of 64 atoms that repeats every 12.1 Å, and all atoms were relaxed in the fixed cell.", "Only the neutral defect was calculated, though in a crystal with a gap a charged one may cost less.", "The values leave out spin–orbit coupling.", "The remaining notes are on the crystal's structure and ground state.", "Without spin–orbit coupling, a narrow gap in r²SCAN+rVV10 of a compound of Sb, Te, Hg or Tl can be too wide as well as too narrow."], "caution": "Some of these results are doubtful; see the notes after them.", "values": {"energy_to_exchange_two_nearby_atoms_eV": -0.01}, "structure": {"cell": {"a": 4.284, "c": 20.745}, "sites": [["Mg", "3a", 0, 0, 0], ["Hg", "3a", 0, 0, 0.4967], ["Se", "3a", 0, 0, 0.3684], ["Se", "3a", 0, 0, 0.876]], "relaxed_in": "r²SCAN+rVV10", "starting_structure": "a calculated one from the Alexandria database"}, "ground_state": {"method": "r²SCAN+rVV10", "program": "dft", "energy_above_hull_meV_per_atom": 36, "magnetic_order": "none"}, "notes_on_the_results": {"notes": ["The cheapest pair is Hg–Mg (4.20 Å), whose exchange takes −0.01 eV. Since that is below zero, the crystal is lower with some atoms exchanged than in this order.", "The mean distance to the atoms that were nearest to each site goes from 2.65 to 2.56 Å with Mg on Hg's site (4 Se) and from 2.58 to 2.67 Å with Hg on Mg's site (4 Se).", "The crystal's gap in r²SCAN+rVV10 is 0.64 eV, and the swap leaves no level deep in it, and no free electrons or holes.", "A learned potential (PET-OMat) gave DFT its first guesses, and found no other low minimum by pushing the atoms around this pair, leaving aside any in which it goes back. Also relaxed: Hg–Mg (4.31 Å), 0.01 eV higher."]}, "run_times": {"this_property": ["The learned potential PET-OMat, relaxations of a supercell with an antisite pair (64 atoms, 2 defect positions): 42 s on 16 vCPUs (AMD EPYC).", "r²SCAN+rVV10 relaxation in a fixed cell, 3 runs (64 atoms, 2×2×2 k-mesh, 4 steps): 42 to 69 s each on 16 vCPUs (AMD EPYC), summing to 2.9 min.", "r²SCAN+rVV10 single point, 6 runs (64 atoms): from 47 s to 79 s (both of those: 2×2×2 k-mesh, spin-polarised) on 16 vCPUs (AMD EPYC), summing to 6.5 min.", "r²SCAN+rVV10 single point, 2 runs (4 atoms): 6 s (128 k-points) and 9 s (432 k-points) on 4 vCPUs (AMD EPYC).", "Together these used 2.7 vCPU-hours.", "Its runs, timed or not, include those on the perfect crystal."]}}